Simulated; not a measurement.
{"formula": "Cu2MnSbS4", "space_group": "I-42m", "property": "magnetic moments under pressure", "method": {"name": "r²SCAN, from cells of slightly less and more volume with the shape and atoms relaxed, at 0 K", "program": "dft", "known_error": "In our tests of r²SCAN on three strongly magnetic metals, the net moment's fall with pressure was within 12% of the measured one in two of them, but three times too small in YFe₂, and in 29 crystals whose d ln m/d ln V was 1 or more, another meta-GGA found no magnetic order in half, and typically differed by a factor of two in the rest."}, "notes": ["The values leave out spin–orbit coupling.", "The remaining notes are on the crystal's structure and ground state.", "Without a U, r²SCAN can turn an insulating sulfide or selenide with moments into a metal, as r²SCAN did GaV₄S₈ in our tests, though most such metals had no gap in HSE06 either.", "r²SCAN can give a metal moments that are too large, or that the real one lacks, and can choose the wrong order."], "structure": {"cell": {"a": 5.542, "c": 10.817}, "sites": [["Cu", "4d", 0, 0.5, 0.25], ["Mn", "2a", 0, 0, 0], ["Sb", "2b", 0, 0, 0.5], ["S", "8i", 0.2349, 0.2349, 0.1385]], "relaxed_in": "r²SCAN", "starting_structure": "a calculated one from the Alexandria database"}, "values": {"log_moment_slope_with_log_volume": 0.5, "hydrostatic_bulk_modulus_GPa": 67.4}, "ground_state": {"method": "r²SCAN", "program": "dft", "energy_above_hull_meV_per_atom": 94, "magnetic_order": "ferromagnetic"}, "notes_on_the_results": {"notes": ["With 2% less and more volume (steps of 0.02 in ln V), and the shape and atoms relaxed, in the same magnetic order, the pressure changes by +1.41 and −1.29 GPa, which is a bulk modulus of 67.4 GPa. Each 1% of volume changes a by 0.30% and c by 0.40%.", "The integral of the spin density's size, which is 0.65 μB per atom, changes by −0.99% when squeezed and by +1.01% when stretched, so d ln m/d ln V is 0.50. The net moment changes by +0.006 and −0.008 μB per formula unit."]}, "run_times": {"this_property": ["r²SCAN relaxation in a fixed cell, 5 runs (8 atoms, 600 k-points, spin-polarised): from 16 s (1 step) to 29 s (2 steps) on 16 vCPUs (AMD EPYC), summing to 1.9 min."]}}